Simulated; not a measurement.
{"formula": "NaLuS2", "space_group": "R-3m", "property": "point defect", "of": {"defect": "F on S's site"}, "method": {"name": "HSE06 supercell at one k-point, with the atoms held where r²SCAN left them after a search in PBEsol, and corrected for its size", "program": "VASP 6.6.1, with our DFT code for the band gap and the permittivities, and pydefect 0.10.1 for the correction"}, "notes": ["Charges from +1 to −1 were calculated, in a supercell of 48 atoms whose images lie 10.4 Å apart. There, at one mean-value k-point, away from Γ, VASP relaxed ten defect structures with PBEsol, and then, with r²SCAN, the best at each charge that the defect held. A relaxation stops, often at its first step in the second functional, once it is predicted to gain under 4 meV more in the first or 8 meV in the second, and that gain is counted. One that runs out of steps may have up to 50 meV left. The size correction (after Kumagai and Oba) uses a static permittivity of 8.2 to 14.1 by axis.", "Only the nearest neighbours are listed, so longer bonds may be left out.", "The remaining notes are on the crystal's structure and ground state.", "The gap in r²SCAN is typically 20 to 30% too narrow, by our tests."], "caution": "Some of these results are doubtful; see the notes after them.", "structure": {"cell": {"a": 3.886, "c": 19.825}, "sites": [["Na", "3a", 0, 0, 0], ["Lu", "3b", 0, 0, 0.5], ["S", "6c", 0, 0, 0.2414]], "relaxed_in": "r²SCAN", "starting_structure": "a measured one from the Crystallography Open Database"}, "values": {"host_band_gap_eV": 3.28, "stable_charges": [1, 0], "further_charges_may_be_stable": true, "transition_levels": [{"charges": "+1/0", "above_valence_band_eV": 3.23, "below_conduction_band_eV": 0.05, "kind": "shallow donor"}]}, "ground_state": {"method": "r²SCAN", "program": "our DFT code", "energy_above_hull_meV_per_atom": 0, "magnetic_order": "none"}, "notes_on_the_results": {"notes": ["VASP then ran HSE06 on two of the defect's structures and on the perfect cell, with the atoms held. Those are the states that were stable in r²SCAN or might become so, and the hybrid hasn't tested any other charge. The valence-band top is the perfect cell's highest level, moved by r²SCAN's step from its k-point to the true top, and the gap of 3.3 eV is HSE06's by our DFT code.", "As the Fermi level rises through the gap, the defect's charge goes from +1 to 0. (+1/0) is shallow: no deeper state of its electron was found, and a hydrogen-like model with a calculated band mass of 0.51 free-electron masses binds it by roughly 0.05 eV. No negative state was found to be stable in the gap.", "Counting from the valence-band top, the study from r²SCAN's energies, in the same gap, has (+1/0) shallow, about 0.05 eV from the conduction-band bottom by a hydrogen-like model.", "At a charge of +1, it has 3 Lu at 2.39 to 2.45 Å, where S had 3 Lu at 2.69 Å and 3 Na at 2.89 Å (of which 3 Na are now 3.49 to 3.54 Å away), and lies 0.7 Å off the site.", "In HSE06 some of the charge is in a band at a charge of 0, so that state is left out.", "At a charge of −1 the extra electrons spread widely from each of the search's usual starting structures that settled in PBEsol, whose conduction band lies too low. So four distorted starting structures were relaxed again at a k-point where that band lies 0.33 eV higher. None gave a settled structure with those electrons localised in the gap. A DX centre isn't ruled out.", "These further numbers aren't settled. A state at a charge of 0 isn't counted, since some of the charge is in a band. If it is counted, then by HSE06's own states, at +1 and 0, (+1/0) lies 0.02 eV inside the conduction band. The energy of so spread an electron depends on the cell. At its one k-point, the perfect crystal's lowest empty level lies 0.28 eV above the conduction-band bottom, and the electron gains up to 0.13 eV by exchange with itself.", "A shallow level's depth isn't the hybrid's own, since the model takes its mass and permittivity from the study in r²SCAN. HSE06 often makes so wide a gap too narrow, by a few tenths of an eV or, in the widest, by over 2 eV, so levels may lie further from one edge or both than is given, and one just inside the true gap may be missed."], "on_the_method": {"known_error": "Twenty donors' levels were 0.13 eV from measured ones on average, but the eight deeper than 0.1 eV were 0.3 off and the worst 1.2."}}, "run_times": {"this_property": ["Our DFT code, r²SCAN single point (4 atoms, 108 k-points): 4 s on 4 vCPUs (Intel Xeon).", "Our DFT code, HSE06 single point (4 atoms, 108 k-points): 8 s on 16 vCPUs (AMD EPYC).", "Our DFT code, r²SCAN single point with band energies (4 atoms, 256 k-points, bands at 4 k-points): 8 s on 4 vCPUs (Intel Xeon).", "Our DFT code, r²SCAN DFPT Γ-point phonons, permittivity and Born charges with their ground state (4 atoms, 108 k-points, further k-points of its own for the field's response): 42 s on 4 vCPUs (Intel Xeon).", "pydefect, finite-size charge corrections, 10 runs: 2 to 3 s each on 4 vCPUs, summing to 21 s.", "Its runs, timed or not, include those on the perfect crystal, and the semilocal search for the defect's structures."]}}